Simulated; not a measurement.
{"formula": "C16H16I2O14Zn2", "space_group": "C2", "property": "surface energy and band edges", "of": {"face": "(2 0 -1)", "terminations": ["half a plane of Zn, with H at 0.22 Å, OI (out of O2I) at 0.43 Å, CO (out of CH2O) at 1.03 Å, C at 1.15 Å, H at 1.30 Å, CO at 1.41 Å, O at 1.50 Å, 2 C at 1.65 Å, H at 1.81 Å, C at 2.09 Å, HO (out of H2O) at 2.21 Å, 2 C at 2.41 Å, half a plane of H at 2.52 Å and 2 C at 2.72 Å beneath it as cut", "half a plane of H, with H (out of H2O) at 0.32 Å, O at 0.66 Å, 2 H (out of CH2O) at 1.63 Å, O (out of O2I) at 2.09 Å, half a plane of Zn at 2.60 Å and H at 2.82 Å beneath it as cut"]}, "method": {"name": "r²SCAN+rVV10 on a slab", "program": "dft"}, "notes": ["The cut isn't flat, but goes round some atoms.", "The cut breaks 3.6 Zn–O (1.98 to 2.30 Å) bonds per nm², besides 3.6 H···O (1.75 to 1.99 Å) hydrogen bonds, for the two new faces together.", "The slab's two sides differ, so its energy and stress are their means, and any pair of numbers is in the order of the terminations.", "The slab is bare and stoichiometric. A learned potential (PET-OMat) chose its cut.", "The values leave out spin–orbit coupling.", "The remaining notes are on the crystal's structure and ground state.", "The gap in r²SCAN+rVV10 is typically 20 to 30% too narrow, by our tests."], "caution": "Some of these results are doubtful; see the notes after them.", "structure": {"cell": {"a": 10.79, "b": 9.592, "c": 11.205, "beta": 98.89}, "sites": [["Zn", "2a", 0, 0.0063, 0], ["Zn", "2a", 0, 0.4265, 0], ["H", "4c", 0.0567, 0.8098, 0.3663], ["H", "4c", 0.1052, 0.1, 0.7731], ["H", "4c", 0.1141, 0.6718, 0.0384], ["H", "4c", 0.147, 0.3261, 0.8503], ["H", "4c", 0.1706, 0.5891, 0.1523], ["H", "4c", 0.1624, 0.1868, 0.6785], ["H", "4c", 0.1752, 0.0171, 0.3066], ["H", "4c", 0.2142, 0.455, 0.9213], ["C", "4c", 0.0268, 0.7453, 0.6463], ["C", "4c", 0.0452, 0.6505, 0.5568], ["C", "4c", 0.0835, 0.8517, 0.8486], ["C", "4c", 0.1126, 0.7583, 0.7518], ["C", "4c", 0.1522, 0.5667, 0.5763], ["C", "4c", 0.1756, 0.1978, 0.1273], ["C", "4c", 0.2214, 0.6775, 0.7673], ["C", "4c", 0.2407, 0.5805, 0.6797], ["O", "4c", 0.0127, 0.9575, 0.8209], ["O", "4c", 0.0956, 0.5969, 0.0924], ["O", "4c", 0.1076, 0.3019, 0.1313], ["O", "4c", 0.133, 0.4152, 0.8886], ["O", "4c", 0.1254, 0.8254, 0.9572], ["O", "4c", 0.1692, 0.1697, 0.764], ["O", "4c", 0.1621, 0.1032, 0.0469], ["I", "4c", 0.1813, 0.4178, 0.4461]], "relaxed_in": "r²SCAN+rVV10", "starting_structure": "a measured one from the Crystallography Open Database", "slab": {"atoms": 200, "thickness_A": 20.5, "surface_cell": {"a": 9.59, "b": 12.61, "gamma": 67.6}}}, "values": {"mean_surface_energy_J_per_m2": null, "ionisation_energy_eV": null, "electron_affinity_eV": null}, "ground_state": {"method": "r²SCAN+rVV10", "program": "dft", "energy_above_hull_meV_per_atom": 155, "magnetic_order": "none"}, "notes_on_the_results": {"notes": ["As cut, the slab has an electric field inside, from a polar cut or from charge that passes between its sides, and it wasn't relaxed. Another termination of this face needn't have one. Such a field tilts a slab's levels, and makes its energy depend on its thickness. So its figures are unreliable, and none is given as a value."], "on_the_method": {"known_error": "None applies, since it gives no value."}}, "run_times": {"this_property": ["The learned potential PET-OMat, first guess at the structure, which DFT may not use (50 atoms): 21 s on 4 vCPUs (AMD EPYC).", "The learned potential PET-OMat, screening and relaxations of candidate slabs, 8 runs: from 10 s (at most 128 atoms) to 13 min (at most 200 atoms, 7 faces) on 16 vCPUs, summing to 48 min.", "r²SCAN+rVV10 single point, 18 runs: from 10 s (50 atoms, 30 k-points) to 11 min (150 atoms, 40 k-points, cell with vacuum) on 16 vCPUs, summing to 48 min.", "r²SCAN+rVV10 relaxation in a fixed cell, 3 runs (4 k-points, cell with vacuum): from 2.1 min (150 atoms, 11 steps) to 5.9 min (250 atoms, 17 steps) on 16 vCPUs (Intel Xeon), summing to 10 min.", "r²SCAN+rVV10 single point with band energies, 3 runs: from 6 s (50 atoms, 12 k-points, bands at 1 k-point) to 2.5 min (250 atoms, 6 k-points, bands at 12 k-points, cell with vacuum) on 16 vCPUs, summing to 2.9 min.", "HSE06 single point with band energies (50 atoms, 12 k-points, bands at 3 k-points): 74 s on 16 vCPUs (Intel Xeon).", "HSE06 single point (150 atoms, 2 k-points, cell with vacuum): 85 s on 16 vCPUs (AMD EPYC).", "Together these used 30 vCPU-hours.", "These runs were for 6 cuts of its faces together."]}}